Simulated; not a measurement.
{"formula": "Cu3SbS4", "space_group": "I-42m", "property": "phonon-limited electrical resistivity", "method": {"name": "An attempt at harmonic phonons and their coupling to the electrons by linear response in r²SCAN, without spin–orbit coupling, and then at the Boltzmann equation, whose result our own script scales to the converged plasma energy", "program": "dft"}, "notes": ["The DFT code relaxed the crystal again in r²SCAN, where its volume is the same. Linear response gave its harmonic phonons and their coupling to the electrons, on a mesh that stands for a supercell 15 Å wide. The electrons' smearing of 0.4 eV, with which the phonons were calculated, can hide a weak charge-density wave. For the sums over the Fermi surface, the phonons and their coupling were interpolated onto a much denser mesh.", "The remaining notes are on the crystal's structure and ground state.", "r²SCAN puts Cu's and Ag's filled d levels too high, so such a compound's gap is typically 0.6 to 1.1 eV too narrow, and can close."], "caution": "Some of these results are doubtful; see the notes after them.", "structure": {"cell": {"a": 5.373, "c": 10.735}, "sites": [["Cu", "2a", 0, 0, 0], ["Cu", "4d", 0, 0.5, 0.25], ["Sb", "2b", 0, 0, 0.5], ["S", "8i", 0.2383, 0.2383, 0.1317]], "relaxed_in": "r²SCAN", "starting_structure": "a measured one from the Crystallography Open Database"}, "values": {"resistivity_300K_microohm_cm": null}, "ground_state": {"method": "r²SCAN", "program": "dft", "energy_above_hull_meV_per_atom": 15, "magnetic_order": "none"}, "notes_on_the_results": {"notes": ["No value is given. It is a semimetal or a poor metal, with a plasma energy of 0.9 eV in r²SCAN, whose few carriers depend too much on the functional and the mesh.", "The run's numbers follow all the same. They may be far off.", "By the Boltzmann equation, phonons give a perfect crystal 168 μΩ cm at 300 K, as the inverse of its mean conductivity. It is 156 in the plane of a and b, and 197 along c.", "Carriers, in r²SCAN: a plasma energy of 0.91 eV, 0.13 states per eV per atom at the Fermi level, and a root mean square speed of 0.22 × 10⁶ m/s. The plasma energy is a root mean square over directions. It is 0.952 in the plane of a and b, and 0.821 along c.", "Scattering: λ = 0.14, and λ_tr = 0.17 with each collision counted by how much it turns the current. Half of λ_tr comes from phonons under 16.8 meV. The lifetime, by Drude's formula, is 35.1 fs.", "In μΩ cm, the resistivity is 1207 λ_tr over the square of the plasma energy in eV, times 0.94 for how fully 300 K excites the phonons, and times 0.74 for the rest: the current favours the states that scatter least, and the bands change within kT of the Fermi level. With only the temperature and the phonons' excitation changed, as in Ziman's formula, it rises by 0.374% per K at 300 K, and falls to 24 μΩ cm at 77 K, where that formula errs high. Half of the resistivity at 77 K comes from phonons under 9.9 meV.", "The mean free path, weighted by the current, is 9.41 nm. A square wire 8 nm wide along a, the best of three directions at right angles, would have 286 μΩ cm, if its walls scatter every electron diffusely. Wires in other directions may differ: in our two tests on cubic metals, they gave up to 7% more in NiAl, and about twice as much in ReO₃.", "By Drude's formula, the resistivity is scaled from the plasma energy on the Fermi surface's mesh to the converged one. The mean free path isn't scaled, and its change with the mesh isn't given. With an eighth of the points on the mesh for the Fermi surface, the resistivity comes out 15% higher, and changes by up to 16% along single directions, and the wire's differs by 19%. The density of states on the mesh for the Fermi surface is 7% below the converged one, so λ is probably about as much too low. The figure that is given for the states at the Fermi level is the converged one, and not the mesh's. The phonons' own mesh wasn't refined. At q = (0.5, 0, 0.5) in the reciprocal axes of the cell that is given, where a distortion would double the primitive cell, the phonons are merely interpolated, so an instability there could be missed."], "on_the_method": {"known_error": "In our tests it gave 0.35 to 1.6 times the measured resistivities of 37 compounds, and typically 0.85 times. Those runs had passed the checks that this one failed."}}, "run_times": {"this_property": ["r²SCAN single point, 2 runs (8 atoms): 6 s (75 k-points) and 22 s (600 k-points) on 4 vCPUs (AMD EPYC).", "r²SCAN relaxation (8 atoms, 245 k-points, 2 steps): 15 s on 4 vCPUs (AMD EPYC).", "r²SCAN DFPT electron–phonon coupling with its ground state, Boltzmann resistivity and Eliashberg equations (8 atoms, 128 k-points, 16-point q-mesh, 3,456-point fine k- and q-mesh): 2.1 h on 60 vCPUs (Intel Xeon).", "Together these used 123 vCPU-hours."]}}